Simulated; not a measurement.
{"formula": "Y5Rh2Ge", "space_group": "I4/mcm", "property": "orbital make-up of the electronic states", "method": {"name": "r²SCAN, with Löwdin's projections of the states", "program": "our DFT code", "known_error": "In our tests on 61 crystals, our DFT code and VASP agreed within 0.05 eV on a centre and 1 point on a share nine times in ten, but another choice of orbitals often changes a share by 10 to 60% of itself, and typically moves a centre by 0.1 eV, or by 0.3 for an early metal's d and 0.7 for a metal's p."}, "notes": ["Our DFT code projects the states on free atoms' orbitals, made orthogonal by Löwdin's method, and our own script averages over energy, so counts and shares are approximate.", "A shell's centre is the mean energy of the middle 80% of its filled states, over all its element's atoms, and its marks are the means around their 10% and 90% points. Its count includes its share of the bonds, so a formally empty shell has one too.", "Energies are from the Fermi level, and states are counted down to −12 eV, or −17 for Y 4d, Ge 4s and Ge 4p. A shell may have gaps between its marks, so its centre is a mean and needn't be a level. Weight in a distant band can pull a mark far out, and the centre too.", "Densities of states are of both spins, and are converged to about 5%, except beside narrow peaks and in dips. Those at the Fermi level are averaged over about 0.1 eV, so beside a steep edge they take in its tail.", "The rest of the states lies in shells that aren't named, such as most elements' outer s, or in no orbital, as between the atoms. Most metals' empty p shells aren't projected on, so their neighbours' counts and shares take in part of that weight.", "The d shell of Y is wide enough to take in part of the neighbours' states, so its weight in the filled states and at the Fermi level can be too high."], "structure": {"cell": {"a": 7.643, "c": 13.175}, "sites": [["Y", "4c", 0, 0, 0], ["Y", "16l", 0.1612, 0.6612, 0.1413], ["Rh", "8h", 0.3637, 0.8637, 0], ["Ge", "4a", 0, 0, 0.25]], "relaxed_in": "r²SCAN", "starting_structure": "a calculated one from the Alexandria database"}, "values": {"filled_shells": {"Y 4d": {"electrons_per_atom": 2.0, "centre_eV": -1.96, "lower_mark_eV": -3.8, "upper_mark_eV": -0.2}, "Rh 4d": {"electrons_per_atom": 8.4, "centre_eV": -2.6, "lower_mark_eV": -3.4, "upper_mark_eV": -1.6}, "Ge 4s": {"electrons_per_atom": 1.4, "centre_eV": -8.38, "lower_mark_eV": -8.6, "upper_mark_eV": -6.6}, "Ge 4p": {"electrons_per_atom": 3.3, "centre_eV": -2.14, "lower_mark_eV": -3.6, "upper_mark_eV": -0.8}}, "states_at_the_fermi_level_per_eV_per_atom": 0.88, "mean_states_per_eV_per_atom_in_ranges_from_the_fermi_level": {"−1.5 to 0 eV": 0.55, "−0.3 to 0 eV": 0.84, "0 to 0.3 eV": 0.88, "0 to 1.5 eV": 1.02}, "shares_at_the_fermi_level_percent": {"Y 4d": 69, "Rh 4d": 11, "Ge 4p": 5, "the rest": 14}, "states_at_the_fermi_level_per_eV_per_atom_of_its_element": {"Y 4d": 0.97, "Rh 4d": 0.39, "Ge 4s": 0.01, "Ge 4p": 0.35}}, "ground_state": {"method": "r²SCAN", "program": "our DFT code", "energy_above_hull_meV_per_atom": 58, "magnetic_order": "none"}, "notes_on_the_results": {"notes": ["Within 1.5 eV of the Fermi level the density of states, per eV and atom and averaged over about 0.1 eV, is highest (1.55) at +1.05 eV. Within 1.5 eV of the Fermi level it is lowest (0.12) at −1.05 eV."]}, "run_times": {"this_property": ["Our DFT code, r²SCAN single point with density of states (16 atoms, 6×6×6 k-mesh, 10×10×10 k-mesh for the density of states): 57 s on 16 vCPUs (Intel Xeon)."]}}